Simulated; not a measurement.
{"formula": "Fr2TlGaF6", "space_group": "Fm-3m", "property": "refractive index and optical absorption", "method": {"name": "r²SCAN with spin–orbit coupling, by independent particles, with the shift that would give HSE06's gap without the coupling, and without excitons, local fields or phonons", "program": "dft", "known_error": "In our tests it missed 15 measured gaps of compounds of Tl, Pb or Bi by 0.4 eV on average, mostly too low, and eight refractive indices were 4% too high."}, "notes": ["Each transition is smeared by 0.1 eV, which limits how well an onset is placed.", "In our tests on five halides of Tl or Pb, HSE06's gap with the coupling was 0.4 to 1.0 eV narrower than the measured one.", "The remaining notes are on the crystal's structure and ground state.", "Nearly all the compounds of Fr from which the hull is built are copies of like elements' compounds, so a missing competing phase is likelier than usual.", "Without spin–orbit coupling, the gap in r²SCAN of a halide of Tl or Pb is typically about 10% too narrow.", "With spin–orbit coupling a gap in r²SCAN is usually too narrow, so it needn't be nearer the real one than the gap without."], "values": {"refractive_index_at_long_wavelengths": 1.67, "electronic_permittivity": 2.79, "refractive_index_at_589_nm": 1.69, "abbe_number": 44, "onset_of_direct_absorption_at_1_per_μm_eV": 6.1, "onset_above_band_gap_eV": 0.36, "onset_of_direct_absorption_at_10_per_μm_eV": 6.1, "direct_absorption_at_589_nm_per_μm": 0, "efficiency_of_an_ideal_solar_cell_0.5_μm_thick_by_direct_absorption_percent": 0.0}, "structure": {"cell": {"a": 9.243}, "sites": [["Fr", "8c", 0.25, 0.25, 0.25], ["Tl", "4a", 0, 0, 0], ["Ga", "4b", 0.5, 0.5, 0.5], ["F", "24e", 0.2937, 0, 0]], "relaxed_in": "r²SCAN", "starting_structure": "a guess, made by putting other elements into another crystal's structure, with its cell estimated from like compounds, by learned potentials and a fit to DFT's volumes"}, "ground_state": {"method": "r²SCAN", "program": "dft", "energy_above_hull_meV_per_atom": 0, "magnetic_order": "none"}, "notes_on_the_results": {"notes": ["Every transition is moved up by 0.70 eV, which without the coupling would make the least direct gap 6.53 eV, as in HSE06. The coupling narrows r²SCAN's least direct gap by 0.43 eV, to 5.40 eV, which the shift makes 6.10 eV. It narrows r²SCAN's band gap by 0.45 eV, and the same change turns the 6.19 eV in HSE06 into 5.74 eV.", "Up to 13 eV, the mean ε₂, smoothed by 0.1 eV, has peaks of 3.9 at 6.3 eV, 3.7 at 7.3 eV and 2.0 at 11.0 eV.", "Without the coupling, by the same functional and shift, absorption would reach 1 per μm at 6.53 eV, which is 0.34 eV above its band gap of 6.19 eV; the index at 589 nm would be 1.68; the Abbe number would be 47.7; a film's efficiency would be 0.0%."]}, "run_times": {"this_property": ["r²SCAN single point (10 atoms, 4×4×4 k-mesh): 9 s on 4 vCPUs (Intel Xeon).", "HSE06 single point with band energies, 2 runs (10 atoms, 3×3×3 k-mesh): 9 s (bands at 1 k-point) and 18 s (bands at 6 k-points) on 16 vCPUs (Intel Xeon).", "r²SCAN+SOC single point with band energies (10 atoms, 4×4×4 k-mesh, with a search for the band edges over many further k-points): 57 s on 16 vCPUs (Intel Xeon).", "r²SCAN+SOC single point with independent-particle optics (10 atoms, 5×5×5 k-mesh, 30×30×30 k-mesh for the optics, 84 empty bands): 41 min on 32 vCPUs (Intel Xeon).", "r²SCAN single point with independent-particle optics (10 atoms, 5×5×5 k-mesh, 30×30×30 k-mesh for the optics, 42 empty bands): 3.9 min on 16 vCPUs (Intel Xeon).", "r²SCAN single point with independent-particle optics (10 atoms, 5×5×5 k-mesh, 42 empty bands, k·p interpolation between the k-points): 57 s on 4 vCPUs (Intel Xeon).", "Together these used 23 vCPU-hours."]}}